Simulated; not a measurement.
{"formula": "Rh2S3", "space_group": "Pbcn", "property": "dielectric response", "method": {"name": "r²SCAN perturbation theory, at 0 K", "program": "dft"}, "notes": ["In our tests on crystals that have gaps under 1.5 eV and no Pb or Bi, the electronic permittivity was up to 40% off.", "The indices and the reflectance, at normal incidence, hold well below the gap and above the vibrations, and the polarisability is by Clausius and Mossotti's relation. A single permittivity is a mean over directions, and the single index and the reflectance follow from the mean electronic permittivity. The principal indices are listed lowest first, and the birefringence is their spread.", "Tensors have x along a and y in the plane of a and b, and a Born tensor is that of the atom at its site's listed position, with a row for each direction of the field. An element's sites are numbered in the structure's order.", "The listed frequencies are harmonic, at Γ and transverse, with each degenerate set given once. Stability away from Γ wasn't calculated."], "caution": "Some of these results are doubtful; see the notes after them.", "structure": {"cell": {"a": 8.514, "b": 6.005, "c": 6.163}, "sites": [["Rh", "8d", 0.1064, 0.2487, 0.0327], ["S", "4c", 0, 0.548, 0.25], ["S", "8d", 0.1515, 0.1092, 0.3935]], "relaxed_in": "r²SCAN", "starting_structure": "a measured one from the Crystallography Open Database"}, "values": {"static_permittivity": 21.9, "electronic_permittivity": 20.5, "ionic_permittivity": 1.39, "refractive_index": 4.53, "principal_refractive_indices": [4.417, 4.543, 4.63], "birefringence": 0.213, "reflectance_below_the_gap": 0.408, "electronic_polarisability_Å3_per_formula_unit": 16.3, "static_permittivity_tensor": [[21.4, 0, 0], [0, 21.7, 0], [0, 0, 22.6]], "electronic_permittivity_tensor": [[19.5, 0, 0], [0, 20.6, 0], [0, 0, 21.4]], "born_charges_e": [{"site": "Rh", "mean": -1.38, "tensor": [[-1.34, 0.55, -1.29], [-0.83, -1.33, -0.69], [-0.74, 0.06, -1.48]]}, {"site": "S1", "mean": 0.79, "tensor": [[1.74, 0, 0.32], [0, 0.26, 0], [0.04, 0, 0.35]]}, {"site": "S2", "mean": 0.99, "tensor": [[0.46, 0.38, 0.12], [0.21, 1.2, 0.67], [-0.24, 0.29, 1.3]]}], "infrared_active_frequencies_cm-1": [101, 147, 153, 181, 190, 209, 284, 297, 306, 316, 333, 343, 346, 356, 360, 371, 381, 400, 407, 417], "permittivity_that_each_adds": [0.37, 0.05, 0.09, 0.0, 0.06, 0.07, 0.01, 0.01, 0.03, 0.07, 0.01, 0.04, 0.03, 0.04, 0.16, 0.0, 0.17, 0.16, 0.0, 0.02], "other_optical_frequencies_cm-1": [117, 147, 148, 152, 159, 166, 181, 182, 193, 202, 209, 209, 209, 217, 219, 275, 282, 298, 306, 309, 322, 330, 337, 340, 341, 345, 346, 348, 351, 364, 370, 373, 376, 392, 400, 426, 434], "highest_polar_longitudinal_frequency_cm-1": 417}, "ground_state": {"method": "r²SCAN", "program": "dft", "energy_above_hull_meV_per_atom": 0, "magnetic_order": "none"}, "notes_on_the_results": {"notes": ["The k-mesh may be coarse for the vibrations. It wasn't refined further, since a small error in their forces would change the static permittivity by under 4%.", "The least direct gap is only 0.46 eV in r²SCAN, whose gaps are usually too narrow, so the electronic permittivity and the figures that grow with it may be too large. In our tests r²SCAN's ε∞ was 7% above measurement in GaAs, but 29% in Cu₂O, whose band edge has d states.", "Of the 1.39 that the ions add to the mean permittivity, 0.37 comes from the vibration at 101 cm⁻¹ (kinetic energy 73% Rh and 27% S), 0.17 from that at 381 cm⁻¹ (69% S and 31% Rh) and 0.16 from that at 400 cm⁻¹ (86% S and 14% Rh). The polar vibrations' mean frequency, weighted by what each adds and taken over inverse squares, is 165 cm⁻¹.", "The lowest optical vibration's kinetic energy is 73% Rh and 27% S, and the highest one's 98% S.", "The structure's symmetry forbids piezoelectricity.", "The remaining notes are on the crystal's structure and ground state.", "In r²SCAN, a gap as narrow as this crystal's is often half the real one, or less."], "on_the_method": {"known_error": "In our tests against measurements, in r²SCAN, electronic permittivities over 5, in transition metals' compounds, were typically 16% too high (12 crystals), and static ones from 20 to 40 were 16% off (20, mostly measured at room temperature)."}}, "run_times": {"this_property": ["r²SCAN DFPT Γ-point phonons, permittivity and Born charges with their ground state (20 atoms, 108 k-points, further k-points of its own for the field's response): 5.4 min on 16 vCPUs (Intel Xeon)."]}}